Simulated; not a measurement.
{"formula": "Na2MgSi5O12", "space_group": "P2/c", "property": "Seebeck coefficient against doping and temperature", "of": {"carriers": "electrons"}, "method": {"name": "Boltzmann equation at a constant relaxation time, on HSE06's bands with spin–orbit coupling, as our own script fitted them to its levels and r²SCAN's", "program": "The DFT code and BoltzTraP2 26.3.1", "known_error": "In our only tests with gaps over 1 eV in r²SCAN, on three oxides and TiCoSb, whose gaps reach 2.2 eV, it fell short of all 14 measured coefficients, typically by a third. Our checks add no k-points between the lines that a note describes, so a value can occasionally be off by several times what they show, above all where many bands cross near an edge, as in a supercell."}, "notes": ["Each mass is that of one parabolic band with as many electrons and the same conductivity or Seebeck coefficient.", "The values without an axis are for grains of all orientations side by side. In so low a symmetry the axes are the conductivity's principal ones, which are found anew at each doping and temperature.", "While one sign of carrier conducts, the coefficient depends on how the relaxation time changes with energy, and not on its length. The second set of values has scattering in proportion to the density of states, which in doped crystals missed measurements by more, nearly always falling short, and sometimes had the wrong sign.", "The highest power factor is sought among the dopings of 10¹⁷ to 10²¹ per cm³ that give the coefficient the carriers' own sign, and leave the Fermi level within 0.5 eV of the gap.", "Doping only moves the Fermi level in the static crystal's bands, which is crude at 10²¹ per cm³. Phonon drag and polarons are left out, and whether the crystal can be so doped or so heated isn't calculated.", "The remaining notes are on the crystal's structure and ground state.", "The gap in r²SCAN is typically 20 to 30% too narrow, by our tests."], "caution": "Some of these results are doubtful; see the notes after them.", "values": {"net_doping_per_cm3": [1e+18, 1e+19, 1e+20, 1e+21], "seebeck_coefficient_microvolt_per_K": {"300 K": [-388, -199, -61, null], "600 K": [-478, -283, -112, null], "900 K": [-531, -334, -153, null]}, "seebeck_coefficient_with_scattering_by_density_of_states_microvolt_per_K": {"300 K": [-344, -159, -39, null], "600 K": [-432, -238, -79, null], "900 K": [-483, -287, -112, null]}, "seebeck_coefficient_by_axis_microvolt_per_K": {"best conducting": {"300 K": [-388, -199, -61, null], "600 K": [-478, -283, -113, null], "900 K": [-531, -335, -153, null]}, "second": {"300 K": [-388, -199, -61, null], "600 K": [-478, -283, -112, null], "900 K": [-531, -334, -153, null]}, "third": {"300 K": [-388, -199, -61, null], "600 K": [-478, -283, -112, null], "900 K": [-531, -334, -152, null]}}, "conductivity_over_relaxation_time_1e18_per_ohm_m_s": {"300 K": [0.063, 0.63, 6.1, null], "600 K": [0.062, 0.62, 6.0, null], "900 K": [0.061, 0.6, 5.9, null]}, "conductivity_over_relaxation_time_by_axis_1e18_per_ohm_m_s": {"best conducting": {"300 K": [0.064, 0.64, 6.2, null], "600 K": [0.063, 0.63, 6.1, null], "900 K": [0.062, 0.61, 6.0, null]}, "second": {"300 K": [0.063, 0.62, 6.0, null], "600 K": [0.061, 0.61, 6.0, null], "900 K": [0.06, 0.6, 5.9, null]}, "third": {"300 K": [0.063, 0.62, 6.0, null], "600 K": [0.061, 0.61, 5.9, null], "900 K": [0.06, 0.6, 5.8, null]}}, "fermi_level_above_the_conduction_band_bottom_eV": {"300 K": [-0.05, 0.02, 0.17, null], "600 K": [-0.16, -0.03, 0.16, null], "900 K": [-0.28, -0.1, 0.14, null]}, "conductivity_mass_in_electron_masses": {"300 K": [0.45, 0.45, 0.46, null], "600 K": [0.46, 0.46, 0.47, null], "900 K": [0.47, 0.47, 0.48, null]}, "seebeck_mass_in_electron_masses": {"300 K": [0.44, 0.44, 0.45, null], "600 K": [0.44, 0.44, 0.45, null], "900 K": [0.45, 0.45, 0.45, null]}, "highest_power_factor_over_relaxation_time_1e10_W_per_m_K2_s": {"300 K": 2.8, "600 K": 7.7, "900 K": 14}, "doping_at_that_power_factor_per_cm3": {"300 K": 3e+19, "600 K": 7e+19, "900 K": 1e+20}, "seebeck_coefficient_at_that_power_factor_microvolt_per_K": {"300 K": -133, "600 K": -134, "900 K": -135}, "gap_of_these_bands_eV": 7.0}, "structure": {"cell": {"a": 5.272, "b": 8.629, "c": 9.236, "beta": 104.62}, "sites": [["Na", "2e", 0, 0.052, 0.25], ["Na", "2f", 0.5, 0.4571, 0.25], ["Mg", "2e", 0, 0.6553, 0.25], ["Si", "2f", 0.5, 0.8469, 0.25], ["Si", "4g", 0.1989, 0.3351, 0.4628], ["Si", "4g", 0.3182, 0.1515, 0.0448], ["O", "4g", 0.0854, 0.2472, 0.0924], ["O", "4g", 0.1929, 0.4942, 0.9018], ["O", "4g", 0.2606, 0.1558, 0.8621], ["O", "4g", 0.3004, 0.307, 0.6439], ["O", "4g", 0.3168, 0.0151, 0.6243], ["O", "4g", 0.3994, 0.2336, 0.3872]], "relaxed_in": "r²SCAN", "starting_structure": "a measured one from the Crystallography Open Database"}, "ground_state": {"method": "r²SCAN", "program": "dft", "energy_above_hull_meV_per_atom": 13, "magnetic_order": "none"}, "notes_on_the_results": {"notes": ["The bands are r²SCAN's, corrected by a fit to HSE06's own levels at 37 k-points. Near the edges the fit misses a point that is left out of it by about 1 meV, on average.", "The bands have a gap of 7.00 eV, against a gap of 5.92 eV in r²SCAN with spin–orbit coupling.", "Within 0.3 eV of their bottom, the conduction bands have minima at Γ (one valley).", "The sums count the calculated bands' states within 1.2 eV of the band edges, with BoltzTraP2's limit on the Fermi function's argument (fd._FD_XMAX) set to 60. For the second set, our script finds the mean squared velocity at each energy in bins of 0.005 meV, on up to eight randomly shifted k-meshes.", "BoltzTraP2 interpolated the bands from 732 k-points that symmetry leaves distinct, and misses further points near the edges by about 1 meV. The crystal's lattice planes lie up to 8.9 Å apart, so each k-point near a band edge was put on a line of 16 across the zone, at right angles to those planes. As a check, the sums were repeated with lines of half as many, and with a Fourier series that is smoother from one line to the next, each time with other random shifts. That changes the given tables of Seebeck coefficients and conductivities by 4% or less, with a coefficient's size taken as at least 86 μV/K and at most 500.", "A null Seebeck coefficient at one doping is where the Fermi level would lie over 0.5 eV beyond the gap, which wasn't calculated."]}, "run_times": {"this_property": ["r²SCAN+SOC single point with band energies, 5 runs (40 atoms, 24 k-points): from 26 s (bands at 7 k-points) to 82 s (bands at 38 k-points) on 16 vCPUs, summing to 4.2 min.", "Gaussian-process model of a hybrid's correction to the bands, 3 runs: 1 to 2 s each on 4 vCPUs (AMD EPYC), summing to 4 s.", "HSE06+SOC single point with band energies, 5 runs (40 atoms, 12 k-points, bands at 6 k-points, light settings): 1.9 to 2.7 min each on 32 vCPUs (Intel Xeon), summing to 11 min.", "r²SCAN+SOC single point with band energies, 10 runs (40 atoms, 24 k-points): from 73 s to 2.9 min (both of those: bands at 64 k-points) on 16 vCPUs (Intel Xeon), summing to 18 min.", "BoltzTraP2, band interpolation and Boltzmann transport, 3 runs (40 atoms, 17 bands): from 30 s (732 irreducible k-points) to 31 s (369 irreducible k-points) on 4 vCPUs (AMD EPYC), summing to 92 s.", "BoltzTraP2, band interpolation and search for valleys (40 atoms, 17 bands, 96 irreducible k-points): 5 s on 4 vCPUs (AMD EPYC).", "Together these used 12 vCPU-hours."]}}